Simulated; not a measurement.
{"formula": "CsMg4SbAs2", "space_group": "P4/mmm", "property": "relaxed structure and formation energy", "method": {"name": "r²SCAN+rVV10", "program": "dft"}, "notes": ["A learned potential took the relaxation's first steps, and DFT finished it. No distortion of lower symmetry was looked for, except any that an order of spins or orbitals brings, so the crystal may be unstable against one.", "The values with spin–orbit coupling rest on a further run, with no atom moved. All the others leave it out.", "The hull is built from a list of measured and predicted phases of these elements, in the same method. Most of those were relaxed by a learned potential and then loosely by DFT, which in a few left the potential's cell as it was.", "The formation energy is relative to bcc Cs, hcp Mg, rhombohedral Sb and grey As.", "Our list of phases has no other structure of this formula, so none was compared.", "The gap in r²SCAN+rVV10 is typically 20 to 30% too narrow, by our tests."], "values": {"formation_energy_eV_per_atom": -0.74, "energy_above_hull_meV_per_atom": 31, "cohesive_energy_eV_per_atom": 2.86, "band_gap_eV": 1.3, "gap_is_direct": true, "least_direct_gap_eV": 1.3, "density_g_per_cm3": 3.67, "volume_Å3_per_atom": 28.34, "magnetic_order": "none", "formation_energy_with_spin_orbit_eV_per_atom": -0.74, "band_gap_with_spin_orbit_eV": 1.22, "least_direct_gap_with_spin_orbit_eV": 1.22, "dimensions_of_bonding": 3, "is_polar": false, "nearest_neighbours_Å": {"Mg–As": 2.63, "Mg–Sb": 2.93, "Cs–As": 3.97}, "neighbours": {"Cs": "8 As at 3.97 Å [CsAs₈ cube]", "Mg": "2 As at 2.63 Å (120° apart) and 2 Sb at 2.93 Å [MgAs₂Sb₂ tetrahedron, angles 102 to 120°]", "Sb": "8 Mg at 2.93 Å [cube]", "As": "4 Mg at 2.63 Å and 4 Cs at 3.97 Å [AsMg₄Cs₄ square antiprism]"}, "shortest_distances_of_other_pairs_Å": {"Mg–Mg": 3.21}, "lowest_mixture_of_other_formulas": [{"formula": "Mg3As2", "space_group": "Ia-3", "share_of_atoms": 0.625, "formation_energy_eV_per_atom": -0.78, "structure_is_from": "the Materials Project"}, {"formula": "CsMgSb", "space_group": "P4/nmm", "share_of_atoms": 0.375, "formation_energy_eV_per_atom": -0.757, "structure_is_by_analogy": true}], "energy_above_that_mixture_meV_per_atom": 31}, "structure": {"cell": {"a": 4.544, "c": 10.981}, "sites": [["Cs", "1a", 0, 0, 0], ["Mg", "4i", 0, 0.5, 0.3319], ["Sb", "1b", 0, 0, 0.5], ["As", "2h", 0.5, 0.5, 0.2117]], "relaxed_in": "r²SCAN+rVV10", "before_relaxation": {"source": "a calculated one from the Open Quantum Materials Database", "space_group": "P4/mmm", "cell": {"a": 4.58, "c": 11.278}, "sites": [["Cs", "1a", 0, 0, 0], ["Mg", "4i", 0, 0.5, 0.3347], ["Sb", "1b", 0, 0, 0.5], ["As", "2h", 0.5, 0.5, 0.2157]]}}, "notes_on_the_results": {"notes": ["No moments survive from a start with parallel spins.", "The band gap is direct, at Γ. The conduction bands are as low at M, to within 0.01 eV."], "on_the_method": {"known_error": "On compounds with a large volume per atom in our tests, it missed measured formation enthalpies by 0.06 eV per atom and volumes by 1.7% on average. Its competing phases and elements may have used any of our builds. Put on one zero, their energies agreed within 0.13 meV per atom in nine of ten, but about one magnetic run in fifty ended in another state."}}, "run_times": {"relaxation_and_ground_state": ["The learned potential PET-MAD, first guess at the structure, which DFT may not use (8 atoms): 12 s on 4 vCPUs (Intel Xeon).", "r²SCAN+rVV10 single point, 3 runs (8 atoms): from 5 s (32 k-points) to 11 s (192 k-points) on 4 vCPUs (Intel Xeon), summing to 25 s.", "r²SCAN+rVV10 relaxation (8 atoms, 36 k-points, 5 steps): 10 s on 4 vCPUs (Intel Xeon).", "r²SCAN+rVV10 single point with band energies, 2 runs (8 atoms, 75 k-points): 9 s (bands at 10 k-points) and 15 s (bands at 40 k-points) on 4 vCPUs (Intel Xeon).", "r²SCAN+rVV10+SOC single point with band energies (8 atoms, 32 k-points, bands at 10 k-points): 6 s on 16 vCPUs (Intel Xeon).", "Together these used 6.3 vCPU-minutes."]}}